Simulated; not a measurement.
{"formula": "BaLaMg2Sn2", "space_group": "P-3m1", "property": "plasma frequency and Fermi velocity", "method": {"name": "r²SCAN", "program": "The DFT code and BoltzTraP2 26.3.1", "known_error": "In our tests on 28 metals, its plasma frequencies missed the measured ones by 13% in the median and were mostly too high, most of all in the magnets Fe and FeSn, at 1.7 and 2.6 times the measured."}, "notes": ["BoltzTraP2 interpolated the bands from 147 irreducible k-points. The sums over the Fermi surface are at 300 K, without spin–orbit coupling. The plasma frequency is Drude's, unscreened. All electrons are taken to have one mean free path λ, which isn't calculated. Correlations that make electrons heavier are left out."], "structure": {"cell": {"a": 5.008, "c": 8.635}, "sites": [["Ba", "1a", 0, 0, 0], ["La", "1b", 0, 0, 0.5], ["Mg", "2d", "1/3", "2/3", 0.3027], ["Sn", "2d", "1/3", "2/3", 0.7255]], "relaxed_in": "r²SCAN", "starting_structure": "a calculated one from the Alexandria database"}, "values": {"plasma_frequency_eV": 2.7, "rms_fermi_velocity_1e5_m_per_s": 4.16, "resistivity_times_mean_free_path_1e-16_ohm_m2": 29.7, "lowest_plasma_frequency_eV": 1.25, "highest_plasma_frequency_eV": 3.19, "resistivity_times_mean_free_path_along_best_axis_1e-16_ohm_m2": 22.1, "resistivity_times_mean_free_path_along_worst_axis_1e-16_ohm_m2": 95.2}, "ground_state": {"method": "r²SCAN", "program": "dft", "energy_above_hull_meV_per_atom": 64, "magnetic_order": "none"}, "notes_on_the_results": {"notes": ["The plasma frequency is 3.19 eV in the ab plane and 1.25 along c, with a root mean square of 2.70. On their own k-mesh, these sums have 0.50 states per eV and atom at the Fermi level.", "The resistivity times λ is 22.1 × 10⁻¹⁶ Ω m² in the ab plane and 95.2 along c, with a harmonic mean of 29.7."]}, "run_times": {"this_property": ["r²SCAN single point with band energies, 2 runs (6 atoms, 288 k-points): 16 s (bands at 54 k-points) and 23 s (bands at 147 k-points) on 4 vCPUs (AMD EPYC).", "r²SCAN single point with band energies (6 atoms, 288 k-points, bands at 320 k-points): 11 s on 16 vCPUs (AMD EPYC).", "BoltzTraP2, band interpolation and Boltzmann transport, 2 runs (6 atoms, 4 bands): 3 s (54 irreducible k-points) and 4 s (147 irreducible k-points) on 4 vCPUs (AMD EPYC).", "Together these used 6.0 vCPU-minutes."]}}